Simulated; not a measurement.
{"formula": "TiTaB3", "space_group": "Cmcm", "property": "electric field gradients and quadrupole couplings", "method": {"name": "r²SCAN", "program": "dft", "known_error": "In our tests on 74 crystals, 83 quadrupole couplings of various elements lay typically 10% from the measured ones, and within 25% four times in five, though small ones can be far off."}, "notes": ["The gradients are for atoms at rest. Vzz is the tensor's principal value of largest size. A coupling is the size of eQVzz/h, for the isotope's tabulated quadrupole moment Q (Stone, IAEA, INDC(NDS)-0833, 2021). A site's number counts its element's sites in the structure's order.", "Spin–orbit coupling is left out, which can move the gradients at and beside Ta. In our tests it moved some heavy elements' by next to nothing, and Bi's in Bi₂Se₃ by over half."], "caution": "Some of these results are doubtful; see the notes after them.", "values": {"sites": {"Ti": {"Vzz_1e21_V_per_m2": 1.87, "asymmetry": 0.56, "isotope": "49Ti", "quadrupole_coupling_size_MHz": 11.1, "highest_NQR_line_MHz": 2.31}, "Ta": {"Vzz_1e21_V_per_m2": -9.07, "asymmetry": 0.45, "isotope": "181Ta", "quadrupole_coupling_size_MHz": 695, "highest_NQR_line_MHz": 146}, "B1": {"Vzz_1e21_V_per_m2": -0.32, "asymmetry": 0.56, "Vzz_axis": "along b (towards a neighbouring B)", "isotope": "11B", "quadrupole_coupling_size_MHz": 0.319, "highest_NQR_line_MHz": 0.167}, "B2": {"Vzz_1e21_V_per_m2": 0.28, "asymmetry": 0.62, "Vzz_axis": "along a", "isotope": "11B", "quadrupole_coupling_size_MHz": 0.279, "highest_NQR_line_MHz": 0.148}, "B3": {"Vzz_1e21_V_per_m2": 0.2, "asymmetry": 0.8, "Vzz_axis": "along b", "isotope": "11B", "quadrupole_coupling_size_MHz": 0.2, "highest_NQR_line_MHz": 0.11}}}, "structure": {"cell": {"a": 3.259, "b": 19.193, "c": 3.077}, "sites": [["Ti", "4c", 0, 0.0681, 0.25], ["Ta", "4c", 0, 0.7974, 0.25], ["B", "4c", 0, 0.3868, 0.25], ["B", "4c", 0, 0.4774, 0.25], ["B", "4c", 0, 0.6626, 0.25]], "relaxed_in": "r²SCAN", "starting_structure": "a calculated one from the Alexandria database"}, "ground_state": {"method": "r²SCAN", "program": "dft", "energy_above_hull_meV_per_atom": 16, "magnetic_order": "none"}, "notes_on_the_results": {"notes": ["By Löwdin's projections, B1's p orbital along the axis of Vzz holds 0.88 electrons, and the two across it 0.89 each on average; B2's p orbital along the axis of Vzz holds 0.93 electrons, and the two across it 0.87 each on average; B3's p orbital along the axis of Vzz holds 0.90 electrons, and the two across it 0.90 each on average. These counts move charge from anions to cations, so they compare only between sites with like neighbours, and to about 0.03 electron. In our tests an imbalance of under 0.2 electron followed the gradient poorly.", "At Ti and Ta, a coarser mesh of k-points may change the gradient by up to a quarter, or by 0.04 × 10²¹ V/m² where it is small."]}, "run_times": {"this_property": ["r²SCAN single point with electric field gradients, 2 runs (10 atoms): 10 s (1,920 k-points) and 16 s (4,104 k-points) on 16 vCPUs (AMD EPYC).", "r²SCAN single point (10 atoms, 900 k-points): 14 s on 4 vCPUs (AMD EPYC).", "Together these used 7.9 vCPU-minutes."]}}